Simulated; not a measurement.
{"film": "amorphous La₂Si₂O₇", "guest": "In", "charge": "+1", "method": "Plane-wave PAW DFT in our DFT code, at Γ, in fixed periodic cells with one added atom of the guest. Many starts were proposed by a learned potential, and r²SCAN found every structure here, with a cutoff of 330 eV, coarse grids and a held total spin. Energies are single points at those structures, with a free spin and the program's search for lower electronic states, in r²SCAN, r²SCAN+rVV10 and PBEsol at 570 eV, and in HSE06 and DD-PBE0 at 510 eV. (The cutoffs are smooth, and the program's warnings quote their upper ends, 10% higher.) Another method may prefer another site, spin or path than r²SCAN's. DD-PBE0 is PBE0 with 1/ε∞ of exact exchange, here 0.31. A full shell with a wide gap was tested for a magnetic state only in r²SCAN. There is no spin–orbit coupling, and no thermal or zero-point term. A cell's highest filled and lowest empty Kohn–Sham levels are given where they lie at the guest, shifted for its images, which can put them outside the gap.", "cells": "The film is modelled by 6 periodic cells, with no surface, which were chosen from 8 for a low energy, a wide gap and few dangling bonds. First the learned potential PET-MAD-S 1.6 quenched them from the melt at a median rate of about 70 K/ps, with springs to keep hot anions from pairing. r²SCAN, in an earlier build of our DFT code, then aged each by keeping whichever of over 100 local disturbances lowered it, and r²SCAN+rVV10 relaxed it to zero stress. This record uses 2 of them.", "check_against_measurements": "This film and charge haven't been checked. In the method's main check, which it missed, singly charged ions' barriers in SiO₂ and As₂Se₃ were about a quarter too low. Six looser comparisons were from 56% too low to 31% too high, and four disputed or doubtful measurements were missed by factors of 2 to 9.", "known_errors": "Cells' barriers scatter by a median 21% of their mean. A missed chain leaves a barrier too high, and a missed site too low. Searched twice as hard from another seed, 11 barriers under 2.8 eV moved by a mean of 7% (37% at worst). Higher ones are usually too high: 11 moved by a mean of 12% (39% at worst), mostly downwards. The RPA, at r²SCAN's structures, differed from 113 full shells' barriers by a mean of 4%, and VASP's r²SCAN from 14 barriers by 1%. In cells four times as large, 9 barriers at charge +1 moved by a mean of 1.4%, and 3 other saddles weren't found again. Real films have rarer and deeper traps, and other defects, than a few small cells do.", "film_alone": {"atoms_in_a_cell": {"La": 20, "O": 70, "Si": 20}, "density_g_per_cm3": 4.71, "r²SCAN_permittivity_at_Γ_as_a_median_of_three_cells": {"static": 13.55, "optical": 3.24}, "gap_at_Γ_eV": {"r²SCAN": 4.78, "r²SCAN+rVV10": 4.72, "PBEsol": 4.19, "HSE06": 6.01, "DD-PBE0": 7.32}}, "definitions": "A cell's barrier is the highest top on the lowest chain of hops found that takes the guest from its lowest site to a site at least 10 Å away, and counts from the lowest site. The search, in r²SCAN, pulled the guest from the low sites in many directions, ran elastic bands between some of them, converged the saddles that mattered, and relaxed to both sides of each. The other methods were run only at the first site and r²SCAN's one or two highest tops, so they can miss their own highest. It's that atom's own barrier, with no field and no other defect. The charge is the whole cell's, and the barrier has no correction for its images. The film's strain energy is that of its atoms as they stand, with the guest taken away, over the untouched film. Its lasting change compares the last site with the first, each emptied and relaxed. Two of the film's atoms count as bonded up to 0.33 Å over their covalent radii's sum, unless both are Si, Ge, B or P and they share two or more N, O or C neighbours. A bond is listed as broken or made only if their distance also changes by over 0.5 Å, and a metal's contacts with metals, Si or Ge aren't listed.", "this_charge's_mean_energy_over_the_stablest_at_mid-gap_eV": {"r²SCAN": 0.09, "HSE06": 0.43}, "mean_barrier_eV": {"r²SCAN": 2.98, "r²SCAN+rVV10": 3.0, "PBEsol": 2.5, "HSE06": 2.85, "DD-PBE0": 2.91}, "methods_spread_percent_of_r²SCAN's": 17, "methods_agree_on_the_cells'_order": true, "rates": {"about": "log₁₀ of the rate a second of such a move, from each method's mean barrier, with an assumed prefactor of 10¹³ a second, no field, and the film and the charge unchanged. An error of 0.2 eV is 1.5 powers of ten at 400 °C.", "100 °C": {"r²SCAN": -27.2, "r²SCAN+rVV10": -27.5, "PBEsol": -20.8, "HSE06": -25.5, "DD-PBE0": -26.3, "r²SCAN's_slowest_and_fastest_cells": [-30.6, -24.0]}, "400 °C": {"r²SCAN": -9.3, "r²SCAN+rVV10": -9.5, "PBEsol": -5.7, "HSE06": -8.3, "DD-PBE0": -8.8, "r²SCAN's_slowest_and_fastest_cells": [-11.2, -7.5]}}, "by_cell": {"cell 1": {"search": "11 paths that a learned potential proposed, 498 pulls (16 of them drawing together atoms of the film that had lost a bond) and 14 bands met 169 sites and 61 converged saddles, in 23,187 force calls, of which the last 7,282 gained little or nothing. It had gone on from a lower site that was found after it first ended.", "barrier_eV": {"r²SCAN": 3.23, "r²SCAN+rVV10": 3.25, "PBEsol": 2.62, "HSE06": 3.04, "DD-PBE0": 3.1, "r²SCAN in VASP 6.6.1": 3.22}, "r²SCAN": {"lowest_site": {"film's_bonds_changed": {"broken": {"La–O": 42, "Si–O": 1}, "made": {"La–O": 41, "Si–O": 1}}, "neighbours_Å": "O 2.29, O 2.38, O 2.40, O 2.57, La 3.87", "guest's_Bader_charge_e": 0.8, "cell's_moment_μB": 0, "highest_filled_level": {"over_the_film's_valence_edge_eV": 1.07, "share_on_the_guest": 0.51}, "film's_strain_energy_eV": 0.06, "atoms_within_3.6_Å_of_the_guest_xyz": "O 0.93 -2.08 -0.27; O -2.08 0.70 0.92; O -0.45 -1.36 1.92; O 2.12 -0.03 1.44; Si 3.26 0.29 0.31; O -1.29 -2.72 -1.50; Si -0.09 -3.31 -0.59; O 3.19 -0.43 -1.12; O -0.30 0.97 3.27; Si -3.41 -0.18 0.72; Si -0.46 -0.64 3.40; O 3.00 1.85 -0.22"}, "highest_top": {"distance_from_the_lowest_site_Å": 4.4, "film's_bonds_changed_since_then": {"broken": {"La–O": 4}, "made": {"La–O": 4}}, "neighbours_Å": "O 2.13, O 2.15, La 3.09", "guest's_Bader_charge_e": 0.8, "cell's_moment_μB": 0, "highest_filled_level": {"over_the_film's_valence_edge_eV": 0.71, "share_on_the_guest": 0.43}, "lowest_empty_level": {"over_the_film's_valence_edge_eV": 3.84, "share_on_the_guest": 0.44}, "film's_strain_energy_eV": 1.84, "atoms_within_3.6_Å_of_the_guest_xyz": "O -0.42 -1.55 -1.41; O -1.95 -0.01 0.92; Si -1.72 1.14 2.05; O 2.20 -1.79 -0.80; O -0.27 1.00 2.78; Si 1.14 -1.99 -1.97; La 2.11 1.68 1.49; Si -2.10 -1.80 -1.59; O 2.07 2.41 -0.67; O -2.43 -2.40 -0.08; O -1.99 2.51 1.22; O -2.84 -0.43 -1.94"}, "hops": [{"top_eV": 0.86, "neighbours_at_the_top_Å": "O 2.13, O 2.66, La 3.42", "next_site_eV": 0.66, "neighbours_there_Å": "O 2.21, O 2.29, O 2.41, La 3.30", "guest_moves_Å": 2.2, "film's_largest_move_Å": 0.5}, {"top_eV": 3.23, "neighbours_at_the_top_Å": "O 2.13, O 2.15, La 3.09", "next_site_eV": 2.11, "neighbours_there_Å": "O 2.35, O 2.40, O 2.45, O 2.58, La 3.11", "guest_moves_Å": 4.5, "film's_largest_move_Å": 0.5}, {"top_eV": 3.14, "neighbours_at_the_top_Å": "O 2.26, O 2.36, O 2.65, La 3.06", "next_site_eV": 1.19, "neighbours_there_Å": "O 2.24, O 2.25, O 2.29, La 3.21", "guest_moves_Å": 3.8, "film's_largest_move_Å": 1.6, "lesser_sites_passed": 1}], "film's_bonds_changed_at_the_end": {"broken": {"La–O": 17}, "made": {"La–O": 10}}, "lasting_change_in_the_film_eV": 0.31}}, "cell 2": {"search": "4 paths that a learned potential proposed, 155 pulls (2 of them drawing together atoms of the film that had lost a bond) and 5 bands met 98 sites and 27 converged saddles, in 7,992 force calls, of which the last 3,990 gained little or nothing.", "barrier_eV": {"r²SCAN": 2.74, "r²SCAN+rVV10": 2.76, "PBEsol": 2.38, "HSE06": 2.67, "DD-PBE0": 2.73}, "r²SCAN": {"lowest_site": {"film's_bonds_changed": {"broken": {"La–O": 7, "Si–O": 1}, "made": {"La–O": 4, "Si–O": 1}}, "neighbours_Å": "O 2.23, O 2.24, O 2.47, La 3.51", "guest's_Bader_charge_e": 0.79, "cell's_moment_μB": 0, "highest_filled_level": {"over_the_film's_valence_edge_eV": 1.33, "share_on_the_guest": 0.48}, "film's_strain_energy_eV": 2.48, "atoms_within_3.6_Å_of_the_guest_xyz": "O -1.09 1.01 -1.66; O -1.22 1.46 1.18; O -1.54 -1.84 -0.60; O 1.39 1.65 -2.08; O 0.62 -1.62 2.53; Si -0.13 2.18 -2.19; Si -0.57 2.30 2.41; O 2.00 -2.76 0.55; O 1.06 2.01 2.61; La 0.14 -3.39 -0.80; O -2.06 -1.55 2.38; La 3.33 -0.94 -0.62; La -2.19 -0.83 -2.65"}, "highest_top": {"distance_from_the_lowest_site_Å": 5.2, "film's_bonds_changed_since_then": {"broken": {"La–O": 15, "Si–O": 1}, "made": {"La–O": 14, "Si–O": 1}}, "neighbours_Å": "O 2.08", "guest's_Bader_charge_e": 0.83, "cell's_moment_μB": 0, "highest_filled_level": {"over_the_film's_valence_edge_eV": 0.41, "share_on_the_guest": 0.41}, "film's_strain_energy_eV": 3.68, "atoms_within_3.6_Å_of_the_guest_xyz": "O 1.28 -0.57 -1.54; O -1.51 -1.69 -1.48; O -0.84 2.60 1.33; O -1.01 0.16 2.88; O 2.14 -0.97 1.98; O 1.07 1.46 2.59; O 1.85 2.56 -0.58; Si -0.63 1.70 2.66; Si 2.57 -1.49 -1.43; La -3.18 -0.04 -1.05; O 2.66 -2.37 -0.05; O -0.53 -3.54 -0.18"}, "hops": [{"top_eV": 2.31, "top_is": "the highest point of a pull or a band, as no saddle converged", "neighbours_at_the_top_Å": "O 2.21, O 2.22, O 2.66, Si 2.77, La 3.54", "next_site_eV": 1.41, "neighbours_there_Å": "O 2.18, O 2.35, O 2.59, O 2.68, La 3.53", "guest_moves_Å": 0.8, "film's_largest_move_Å": 1.3}, {"top_eV": 1.68, "neighbours_at_the_top_Å": "O 2.16, O 2.52, O 2.52, La 3.31", "next_site_eV": 1.15, "neighbours_there_Å": "O 2.13, O 2.24, O 2.50, La 2.95", "guest_moves_Å": 1.5, "film's_largest_move_Å": 0.7, "lesser_sites_passed": 1}, {"top_eV": 1.93, "top_is": "the highest point of a pull or a band, as no saddle converged", "neighbours_at_the_top_Å": "O 2.17, O 2.18, La 3.16", "next_site_eV": 1.61, "neighbours_there_Å": "O 2.09, O 2.20, La 3.13", "guest_moves_Å": 2.3, "film's_largest_move_Å": 2.2, "lesser_sites_passed": 1}, {"top_eV": 2.74, "neighbours_at_the_top_Å": "O 2.08", "next_site_eV": 0.99, "neighbours_there_Å": "O 2.33, O 2.34, O 2.36, O 2.47, La 3.12", "guest_moves_Å": 3.6, "film's_largest_move_Å": 2.3, "lesser_sites_passed": 1}, {"top_eV": 2.09, "neighbours_at_the_top_Å": "O 2.25, O 2.35, O 2.42, La 3.08", "next_site_eV": 0.72, "neighbours_there_Å": "O 2.19, O 2.35, O 2.62, La 3.27", "guest_moves_Å": 2.2, "film's_largest_move_Å": 2.4, "lesser_sites_passed": 4}, {"top_eV": 2.03, "neighbours_at_the_top_Å": "O 2.28, O 2.43, O 2.49, La 3.18, La 3.21", "next_site_eV": 1.98, "neighbours_there_Å": "O 2.28, O 2.31, O 2.36, La 3.14", "guest_moves_Å": 3.1, "film's_largest_move_Å": 1.5}], "film's_bonds_changed_at_the_end": {"broken": {"La–O": 16, "Si–O": 1}, "made": {"La–O": 15, "Si–O": 1}}, "lasting_change_in_the_film_eV": -0.29}}}, "doubts": ["Some of these results are doubtful; see the notes after them."], "notes_on_the_results": {"doubts": ["In cell 2 the guest leaves the film damaged, so a lower way probably exists, which may be a collective one."]}, "run_times": ["further relaxations at one charge, in r²SCAN at the searches' cutoff, in our DFT code, 2 runs (111 atoms): 1,844 to 2,544 s each on 8 vCPUs (Intel Xeon).", "a stretch of the search for hops, in r²SCAN at the searches' cutoff, in our DFT code, 6 runs (111 atoms): 1,125 to 7,876 s each on 16 vCPUs (AMD EPYC, AMD EPYC 9755, Intel Xeon).", "searches for saddles and their ends with a learned potential, and not DFT, 6 runs (111 atoms): 399 to 687 s each on one shared H100.", "saddles from proposed paths, in r²SCAN at the searches' cutoff, in our DFT code, 2 runs (111 atoms): 4,448 to 6,818 s each on 8 vCPUs (AMD EPYC, Intel Xeon).", "relaxations of the film with the guest taken out, in r²SCAN at the searches' cutoff, in our DFT code, 3 runs (110 atoms): 366 to 471 s each on 4 vCPUs (AMD EPYC 9755).", "single points in r²SCAN, with the search for lower states, in our DFT code, 8 runs (110 to 111 atoms): 103 to 597 s each on 8 vCPUs (AMD EPYC, AMD EPYC 9755).", "a stretch of the search for hops, in r²SCAN at the searches' cutoff, in our DFT code, 2 runs (111 atoms): 342 to 1,323 s each on one H100.", "saddles from proposed paths, in r²SCAN at the searches' cutoff, in our DFT code (111 atoms): 93 s on one H100.", "single points in r²SCAN, then r²SCAN+rVV10, then PBEsol, with the search for lower states, in our DFT code, 5 runs (111 atoms): 100 to 184 s each on 8 vCPUs (AMD EPYC, AMD EPYC 9755).", "single points in HSE06, then DD-PBE0, with the search for lower states, in our DFT code, 5 runs (111 atoms): 16 to 17 s each on one H100."]}